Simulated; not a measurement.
{"formula": "SrMn2AsN2", "space_group": "P-1", "property": "altermagnetism and spin splitting", "method": {"name": "r²SCAN", "program": "dft", "known_error": "Its classing of a given order agreed with a second analysis for all 137 antiferromagnets in our tests, so it is as sure as the calculated order and structure."}, "notes": ["The remaining notes are on the crystal's structure and ground state.", "r²SCAN can choose the wrong magnetic order, or give one to a crystal that really has none."], "caution": "The crystal's structure or ground state is in some doubt; see the notes after the results.", "values": {"is_altermagnet": false, "largest_spin_moment_within_a_sphere_μB": 2.63}, "structure": {"cell": {"a": 5.453, "b": 6.851, "c": 7.036, "alpha": 98.45, "beta": 98.59, "gamma": 111.13}, "sites": [["Sr", "2i", 0.2008, 0.215, 0.359], ["Mn", "2i", 0.1031, 0.6429, 0.1924], ["Mn", "2i", 0.3985, 0.3578, 0.8232], ["As", "2i", 0.3162, 0.6949, 0.8963], ["N", "2i", 0.0584, 0.1902, 0.7069], ["N", "2i", 0.3876, 0.6248, 0.3458]], "relaxed_in": "r²SCAN", "starting_structure": "a calculated one from the Alexandria database"}, "ground_state": {"method": "r²SCAN", "program": "dft", "energy_above_hull_meV_per_atom": 209, "magnetic_order": "antiferromagnetic"}, "notes_on_the_results": {"notes": ["In the calculated order, spins are opposed in all of the Mn2–Mn2 pairs at 2.72 Å and in none of the Mn1–Mn2 pairs at 2.74 Å. An element's sites are numbered as they come in the structure. The real crystal's pattern can be another.", "It isn't an altermagnet, since an inversion takes one spin's atoms to the other's, which makes the two spins' bands the same at every k-point.", "The remaining notes are on the crystal's structure and ground state.", "The crystal's relaxation began in space group P2_1/m with 12 atoms in the primitive cell, and didn't keep that symmetry.", "Calculated moments can open a gap as narrow as this crystal's in one that is really a metal, as r²SCAN's do in TaSe₂, though a real gap may also be wider."]}}